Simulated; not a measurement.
{"formula": "Na2LiZnBr5", "space_group": "Cmc2_1", "property": "band gap", "method": {"name": "HSE06, without phonons or spin–orbit coupling, but for the values that name the coupling", "program": "dft"}, "notes": ["The change that spin–orbit coupling makes to the gap is from HSE06 made self-consistent with it."], "caution": "The crystal's structure or ground state is in some doubt; see the notes after the results.", "values": {"band_gap_eV": 4.58, "gap_type": "direct", "valence_top_at": "Γ", "conduction_bottom_at": "Γ", "least_direct_gap_eV": 4.58, "band_gap_with_spin_orbit_eV": 4.46, "least_direct_gap_with_spin_orbit_eV": 4.46}, "structure": {"cell": {"a": 3.928, "b": 18.466, "c": 12.531}, "sites": [["Na", "4a", 0, 0.1326, 0], ["Na", "4a", 0, 0.1364, 0.3551], ["Li", "4a", 0, 0.2171, 0.7127], ["Zn", "4a", 0, 0.438, 0.1047], ["Br", "4a", 0, 0.0409, 0.7135], ["Br", "4a", 0, 0.2988, 0.3471], ["Br", "4a", 0, 0.3534, 0.6818], ["Br", "4a", 0, 0.3138, 0.0461], ["Br", "4a", 0, 0.4959, 0.4441]], "relaxed_in": "r²SCAN+rVV10", "starting_structure": "a calculated one from the Alexandria database"}, "ground_state": {"method": "r²SCAN+rVV10", "program": "dft", "energy_above_hull_meV_per_atom": 37, "band_gap_eV": 3.88, "magnetic_order": "none"}, "notes_on_the_results": {"notes": ["The remaining notes are on the crystal's structure and ground state.", "The crystal's relaxation moved far from the starting structure."], "on_the_method": {"known_error": "In our tests on ten ionic halides to which it gave 4 to 6 eV, HSE06 was 1.1 to 2.6 eV narrower than the measured band gap."}}, "run_times": {"this_property": ["HSE06 single point with band energies (18 atoms, 10 k-points, bands at 4 k-points): 19 s on 16 vCPUs (Intel Xeon).", "r²SCAN+SOC single point with band energies (18 atoms, 20 k-points, with a search for the band edges over many further k-points): 10 s on 16 vCPUs (AMD EPYC).", "HSE06+SOC single point (18 atoms, 10 k-points): 32 s on 16 vCPUs (AMD EPYC).", "r²SCAN single point, 2 runs (18 atoms): 15 s (20 k-points) and 33 s (80 k-points) on 4 vCPUs (Intel Xeon).", "r²SCAN single point with band energies (18 atoms, 20 k-points, bands at 48 k-points): 6 s on 16 vCPUs (AMD EPYC).", "r²SCAN single point with band energies (18 atoms, 20 k-points, bands at 4 k-points): 17 s on 4 vCPUs (Intel Xeon).", "Together these used 22 vCPU-minutes."]}}